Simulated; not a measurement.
{"material": "amorphous As₃₃Se₆₇", "family": "selector and phase-change alloys", "design": {"base": "Se", "second": "As", "second_percent": 33, "third": null, "third_percent": 0, "fourth": null, "fourth_percent": 0}, "nominal_atomic_percent": {"As": 33.0, "Se": 67.0}, "method": "One cell of this glass, which learned potentials quenched from the melt and DFT then relaxed. One cell's values scatter about the glass's. The melts were cooled under a load, which was chosen to bring six trial glasses near their measured densities. So fast a quench leaves more disorder than a real glass has, and the composition may really crystallise or unmix. VASP then calculated the cells in r²SCAN+rVV10 at one k-point, without spin. A cell counts as relaxed if no force is over 0.15 eV/Å. A learned potential proposes how the ions follow a strain or a field, and directions in which it slides are pinned. That can leave one cell's modulus a fifth too high. The moduli are Voigt's averages, an upper bound. Neighbours are counted within 0.4 Å of the sum of their covalent radii but not across four-membered rings, and their means are over the atoms. The mean bond length averages each kind of bond's median. The formation energy is from the elements' crystals and molecules, whose runs had their own cutoff and k-meshes, with no correction. The electrons' responses are plain r²SCAN's. The spectrum is of independent electrons on a finer mesh, with the empty bands raised by HSE06's shift. Tauc's line is fitted where α is 100,000 to 400,000 per cm. The index is at 1550 nm, from that spectrum alone. The index leaves out the defects' absorption, below the Tauc gap or under 0.25 eV in r²SCAN. A nearly gapless cell's index can be a fifth from the others'.", "check_against_measurements": {"summary": "Against measurements on chalcogenide films and glasses, this method's mean error, and its root-mean-square error in a change, were: density 3% low and 4% (32 cases, and 1 with no value); Young's modulus 14% low and 20% (32 cases); index 7% high and 11% (18 cases); dielectric constant κ 4% high and 24% (8 cases, and 2 with no value); Tauc gap 22% low and 29% (27 cases). Over amorphous materials of all sorts, they were 1% high and 2% for 50 bond lengths, and 1% high and 13% for 53 coordination numbers. Between like materials the Tauc gap did no better than predicting no change. There were too few cases to judge dielectric constant κ. No formation energy or thermal conductivity was compared.", "properties": {"density": {"bar": "met", "least_change_taken_as_resolved": "10%"}, "Young's modulus": {"bar": "missed, with an error in a change of 20%, against a bar of 13% and 44% for predicting no change", "least_change_taken_as_resolved": "22%"}, "refractive index": {"bar": "missed, with an error in a change of 11%, against a bar of 3.5% and 22% for predicting no change", "least_change_taken_as_resolved": "13%"}, "mean bond length": {"bar": "missed, with an error in a change of 2.7% among films, against a bar of 2% and 22% for predicting no change", "least_change_taken_as_resolved": "4%"}, "mean coordination number": {"bar": "missed, with an error in a change of 13% (15% among films), against a bar of 10% and 69% for predicting no change", "least_change_taken_as_resolved": "17%"}}, "failed": {"Tauc gap, between like materials": "an error in a change of 29%, against a bar of 9% and 24% for predicting no change"}}, "atoms_in_the_cell": {"As": 34, "Se": 69}, "density_g_per_cm3": 4.47, "youngs_modulus_gpa": 14.934, "mean_coordination": 2.35, "mean_bond_length_angstrom": 2.417, "formation_energy_ev_per_atom": -0.016, "bulk_modulus_gpa": 13.511, "shear_modulus_gpa": 5.675, "failures": [], "structure_from_the_learned_potential": {"cubic_cell_side_angstrom": 14.326, "positions_angstrom": {"As": [[1.654, 3.026, 5.914], [1.062, 13.204, 12.945], [4.808, 0.328, 8.306], [9.488, 4.905, 12.195], [2.907, 5.936, 7.054], [11.652, 6.302, 0.346], [14.258, 6.095, 9.013], [4.989, 8.002, 4.8], [11.576, 13.033, 13.513], [9.113, 1.879, 13.91], [1.329, 8.97, 5.378], [7.302, 10.394, 3.576], [10.181, 10.409, 5.648], [9.838, 11.381, 10.64], [6.38, 2.155, 11.246], [9.504, 9.133, 13.302], [6.774, 7.079, 12.199], [9.358, 12.49, 0.26], [13.257, 1.95, 12.175], [2.972, 6.305, 2.684], [0.327, 12.554, 6.205], [13.176, 0.834, 5.09], [3.362, 8.387, 11.388], [4.152, 13.883, 0.236], [5.065, 8.781, 8.427], [9.999, 13.705, 7.335], [8.922, 4.303, 7.594], [5.315, 2.469, 4.611], [0.509, 7.027, 0.078], [10.944, 7.115, 8.207], [4.401, 10.793, 1.59], [12.745, 9.086, 3.454], [4.314, 3.116, 1.03], [12.764, 1.273, 1.267]], "Se": [[4.18, 10.265, 10.119], [6.699, 3.494, 8.037], [2.67, 2.161, 2.541], [1.088, 5.342, 5.504], [7.347, 1.226, 4.949], [0.313, 11.128, 8.096], [10.822, 0.934, 5.658], [2.356, 13.897, 6.452], [4.95, 5.753, 5.756], [14.159, 14.216, 11.127], [5.999, 14.236, 10.344], [3.371, 13.527, 12.281], [2.011, 9.591, 7.597], [2.42, 14.301, 8.782], [11.737, 5.887, 4.787], [1.223, 11.18, 4.436], [7.426, 9.589, 8.234], [0.26, 2.065, 14.171], [9.519, 13.78, 10.935], [2.639, 12.458, 1.522], [1.646, 8.177, 1.887], [13.823, 2.361, 6.824], [2.851, 3.669, 7.937], [13.161, 2.539, 3.304], [0.692, 5.239, 11.142], [6.037, 3.699, 2.652], [8.822, 4.181, 0.145], [7.964, 7.56, 14.31], [3.946, 2.373, 11.694], [5.069, 11.239, 3.914], [9.513, 2.893, 11.041], [5.086, 6.73, 9.558], [8.561, 1.231, 1.94], [8.319, 11.868, 5.202], [11.28, 11.695, 7.39], [6.172, 4.789, 12.906], [5.91, 12.235, 0.361], [7.129, 11.782, 8.883], [8.029, 10.64, 12.089], [9.795, 10.283, 1.074], [8.314, 4.942, 5.328], [4.103, 4.737, 11.673], [3.057, 5.137, 0.584], [11.802, 11.16, 12.028], [5.103, 7.382, 2.48], [4.961, 8.309, 13.173], [13.597, 5.428, 1.439], [4.164, 0.644, 3.513], [11.35, 8.142, 10.357], [7.508, 1.398, 7.327], [11.875, 5.043, 12.609], [0.783, 11.11, 11.737], [10.018, 13.735, 2.226], [13.848, 13.668, 2.17], [13.326, 8.55, 5.765], [0.594, 2.923, 10.709], [12.109, 5.062, 8.759], [8.687, 6.433, 8.731], [12.852, 8.377, 14.152], [7.364, 8.31, 4.852], [13.635, 8.305, 9.843], [11.58, 11.162, 3.83], [6.892, 1.089, 13.348], [5.415, 12.514, 7.339], [10.798, 7.651, 3.482], [10.231, 4.213, 4.192], [2.061, 9.712, 13.107], [11.087, 0.193, 9.34], [13.091, 11.922, 0.743]]}}, "structure_relaxed_by_dft": {"cubic_cell_side_angstrom": 14.375, "positions_angstrom": {"As": [[1.553, 2.773, 5.858], [0.969, 13.569, 13.038], [4.754, 14.328, 8.333], [9.601, 5.021, 12.414], [2.768, 5.773, 6.952], [11.602, 6.299, 0.752], [14.281, 6.443, 8.911], [5.15, 8.157, 4.826], [11.487, 13.296, 13.329], [9.07, 2.027, 13.92], [1.587, 8.599, 5.766], [7.504, 10.456, 3.388], [10.493, 10.482, 5.579], [10.129, 11.349, 10.495], [6.143, 1.909, 11.29], [9.688, 9.254, 13.309], [6.547, 7.436, 12.546], [9.359, 12.598, 0.162], [13.386, 2.222, 12.167], [3.066, 6.335, 2.513], [0.571, 12.356, 5.569], [13.102, 0.827, 5.164], [2.977, 8.361, 12.213], [4.496, 14.051, 0.625], [4.228, 8.335, 8.791], [9.963, 13.947, 7.206], [8.972, 4.36, 7.543], [5.45, 2.625, 4.714], [0.343, 6.724, 0.159], [10.879, 7.312, 8.347], [4.251, 10.882, 1.721], [13.097, 8.937, 3.507], [4.528, 3.101, 1.027], [12.817, 1.525, 1.249]], "Se": [[4.383, 9.673, 10.746], [6.837, 3.462, 8.187], [2.828, 2.134, 2.49], [1.261, 5.068, 5.18], [7.394, 1.233, 5.025], [14.238, 11.161, 7.506], [10.731, 1.064, 5.462], [2.132, 13.88, 6.663], [5.108, 6.036, 6.049], [14.305, 0.163, 11.14], [6.065, 14.06, 10.345], [3.548, 14.165, 12.663], [1.784, 9.811, 7.865], [2.683, 13.131, 8.833], [11.582, 5.868, 4.808], [1.685, 10.54, 4.353], [6.359, 9.086, 7.88], [0.32, 2.237, 14.2], [9.558, 13.731, 10.631], [2.729, 12.78, 1.74], [1.782, 8.136, 1.499], [13.749, 2.409, 6.864], [2.914, 3.502, 7.757], [13.305, 2.563, 3.419], [0.556, 5.626, 11.099], [6.145, 3.786, 2.682], [8.523, 4.294, 0.149], [8.016, 7.835, 0.03], [3.761, 2.046, 12.03], [5.34, 11.389, 3.879], [9.466, 2.958, 11.332], [4.931, 5.97, 9.31], [8.365, 1.202, 1.94], [8.615, 11.884, 5.037], [11.357, 11.986, 7.278], [6.179, 5.017, 12.722], [5.717, 12.02, 0.154], [6.857, 11.197, 8.734], [8.275, 10.748, 12.011], [10.138, 10.478, 0.975], [8.119, 5.007, 5.347], [4.158, 5.359, 11.447], [3.114, 5.019, 0.504], [11.997, 11.326, 12.016], [5.212, 7.424, 2.53], [4.72, 8.27, 13.871], [13.572, 5.566, 1.959], [4.301, 0.775, 3.711], [11.388, 8.038, 10.597], [7.367, 1.313, 7.458], [11.892, 4.766, 13.267], [1.331, 11.629, 11.647], [10.05, 13.935, 2.059], [13.745, 13.862, 2.094], [13.599, 8.169, 5.782], [0.674, 3.305, 10.747], [12.207, 5.293, 8.556], [8.695, 6.386, 8.818], [12.867, 8.275, 14.351], [7.558, 8.346, 4.636], [13.517, 8.614, 9.779], [12.093, 11.122, 3.864], [7.008, 0.883, 13.309], [6.015, 12.656, 7.081], [10.939, 7.825, 3.568], [9.987, 4.362, 4.069], [1.748, 10.132, 13.449], [11.113, 0.371, 9.185], [13.189, 12.271, 0.398]]}}, "run_times": ["melt and quench on a learned NEP in LAMMPS, and an anneal on PET-MAD-S 1.6, 6 runs (97 to 103 atoms): 703 to 1,156 s each on 4 vCPUs (AMD EPYC, Intel Xeon).", "r²SCAN+rVV10 relaxation in VASP, 6 runs (97 to 103 atoms): 411 to 2,178 s each on 16 vCPUs (AMD EPYC, Intel Xeon).", "r²SCAN response to a field in VASP, 3 runs (97 to 103 atoms): 2,157 to 2,661 s each on 16 vCPUs (AMD EPYC).", "r²SCAN+rVV10 force constants in VASP, 3 runs (97 to 103 atoms): 577 to 978 s each on 16 vCPUs (AMD EPYC, Intel Xeon).", "r²SCAN+rVV10 elastic constants in VASP, 6 runs (97 to 103 atoms): 636 to 1,660 s each on 16 vCPUs (AMD EPYC, Intel Xeon).", "HSE06 levels in VASP, 4 runs (97 to 103 atoms): 193 to 288 s each on 16 vCPUs (AMD EPYC).", "r²SCAN optical spectrum in VASP, 4 runs (97 to 103 atoms): 385 to 780 s each on 16 vCPUs (AMD EPYC, Intel Xeon).", "r²SCAN response to a field in VASP, with no result: 65 s on 16 vCPUs (Intel Xeon)."]}